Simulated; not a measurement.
{"formula": "AgAl(SO4)2", "space_group": "C2/m", "property": "phonon spectrum", "method": {"name": "harmonic phonons by finite displacements in r²SCAN", "program": "Our DFT code for the forces and phonopy 4.13 for the interpolation, with our own scripts for the force constants and sums", "known_error": "In our tests of r²SCAN, 11 of 136 crystals with a measured structure had an imaginary mode, and in 7 crystals whose lowest mode was at 20i to 73i cm⁻¹, VASP's lay within 9 cm⁻¹ of it."}, "notes": ["The force constants are from frozen waves at 6 distinct wavevectors, on a superlattice that is at least 9 Å across.", "The LO–TO splitting is from Born charges and ε∞ found by perturbation theory in our DFT code with r²SCAN.", "The optical frequencies at Γ are without the shift of the longitudinal modes.", "The zone's boundary is listed only where a wave doubles the cell.", "The dispersion's lines are in the reciprocal axes of the conventional cell, and run from Γ up to the wave that doubles the primitive cell. A point with * is interpolated, which is least sure for the lowest branches, and can make a real mode imaginary. At ζ = 0 the longitudinal modes have their shift for that direction. On a superlattice under 10 Å across, a low mode with * can be off by half or more, as one was in our test of HfVGe.", "A negative frequency is an imaginary one.", "Wavevectors q are in the reciprocal axes of the conventional cell.", "The remaining notes are on the crystal's structure and ground state.", "r²SCAN puts Cu's and Ag's filled d levels too high, so such a compound's gap is typically 0.8 to 1.5 eV too narrow, and can close."], "caution": "Some of these results are doubtful; see the notes after them.", "values": {"has_imaginary_modes": true, "most_imaginary_frequency_cm-1": -42, "most_imaginary_at": "q = (1, 0, 0)", "highest_frequency_cm-1": 1303, "optical_frequencies_at_gamma_cm-1": [45, 64, 79, 110, 139, 164, 190, 191, 222, 246, 252, 338, 354, 379, 457, 460, 488, 494, 496, 587, 597, 604, 624, 681, 699, 1014, 1037, 1041, 1051, 1107, 1129, 1216, 1291], "highest_longitudinal_frequency_at_gamma_cm-1": 1303, "frequencies_at_zone_boundary_cm-1": {"q = (1, 0, 0)": [-42, 38, 40, 84, 123, 133, 133, 166, 181, 190, 244, 263, 284, 289, 299, 354, 366, 418, 448, 455, 497, 523, 590, 596, 604, 624, 679, 723, 1023, 1034, 1048, 1060, 1165, 1210, 1241, 1258], "q = (1, 0, 1/2)": [-28, 56, 66, 82, 105, 120, 133, 161, 180, 191, 256, 263, 284, 289, 299, 352, 364, 416, 443, 458, 502, 522, 592, 595, 606, 623, 674, 725, 1024, 1036, 1045, 1059, 1165, 1212, 1235, 1259], "q = (0, 0, 1/2)": [-19, 31, 51, 59, 61, 85, 104, 151, 168, 170, 200, 214, 250, 254, 337, 357, 386, 453, 462, 487, 495, 534, 594, 597, 605, 623, 681, 722, 1015, 1040, 1040, 1050, 1107, 1134, 1293, 1300], "q = (1/2, 1/2, 0)": [45, 49, 76, 92, 131, 133, 147, 163, 189, 239, 262, 266, 274, 275, 293, 350, 362, 433, 444, 465, 509, 514, 579, 611, 611, 632, 672, 708, 1015, 1030, 1074, 1079, 1132, 1219, 1242, 1245], "q = (1/2, 1/2, 1/2)": [49, 55, 61, 87, 120, 148, 165, 165, 180, 237, 260, 261, 275, 278, 294, 348, 362, 436, 440, 463, 507, 516, 577, 607, 612, 634, 676, 707, 1015, 1029, 1070, 1088, 1132, 1193, 1249, 1253]}, "dispersion_cm-1": {"(ζ, 0, 0)": {"ζ = 0": [0, 0, 0, 45, 64, 87, 110, 139, 164, 190, 191, 226, 246, 252, 338, 354, 418, 460, 469, 488, 494, 522, 597, 604, 606, 624, 681, 699, 1014, 1041, 1048, 1051, 1107, 1206, 1247, 1291], "ζ = 1/2*": [-17, 35, 41, 80, 84, 101, 117, 151, 173, 199, 221, 240, 253, 268, 318, 356, 414, 424, 451, 467, 512, 512, 591, 596, 604, 627, 683, 717, 1018, 1041, 1047, 1056, 1133, 1208, 1243, 1277], "ζ = 1": [-42, 38, 40, 84, 123, 133, 133, 166, 181, 190, 244, 263, 284, 289, 299, 354, 366, 418, 448, 455, 497, 523, 590, 596, 604, 624, 679, 723, 1023, 1034, 1048, 1060, 1165, 1210, 1241, 1258]}, "(0, ζ, 0)": {"ζ = 0": [0, 0, 0, 58, 64, 79, 110, 139, 164, 190, 191, 222, 250, 252, 338, 379, 454, 457, 460, 494, 496, 505, 587, 597, 604, 625, 681, 699, 1014, 1037, 1041, 1107, 1129, 1187, 1216, 1291], "ζ = 1/2*": [47, 48, 82, 87, 134, 138, 173, 190, 200, 216, 234, 254, 268, 281, 299, 348, 393, 431, 448, 456, 504, 509, 577, 600, 621, 627, 679, 702, 1023, 1025, 1080, 1093, 1128, 1207, 1234, 1251], "ζ = 1": [-42, 38, 40, 84, 123, 133, 133, 166, 181, 190, 244, 263, 284, 289, 299, 354, 366, 418, 448, 455, 497, 523, 590, 596, 604, 624, 679, 723, 1023, 1034, 1048, 1060, 1165, 1210, 1241, 1258]}, "(0, 0, ζ)": {"ζ = 0": [0, 0, 0, 45, 64, 80, 130, 139, 164, 190, 191, 222, 246, 252, 338, 354, 386, 457, 460, 488, 494, 533, 594, 597, 604, 624, 681, 722, 1014, 1040, 1041, 1051, 1107, 1134, 1291, 1302], "ζ = 1/4*": [19, 21, 29, 51, 68, 72, 122, 144, 166, 181, 195, 219, 248, 253, 338, 356, 386, 455, 461, 487, 495, 534, 594, 597, 604, 624, 681, 722, 1014, 1040, 1041, 1051, 1107, 1134, 1292, 1301], "ζ = 1/2": [-19, 31, 51, 59, 61, 85, 104, 151, 168, 170, 200, 214, 250, 254, 337, 357, 386, 453, 462, 487, 495, 534, 594, 597, 605, 623, 681, 722, 1015, 1040, 1040, 1050, 1107, 1134, 1293, 1300]}}, "density_of_states": {"bin_width_cm-1": 100, "percent_of_modes": [12, 14, 14, 7, 10, 9, 9, 3, 0, 0, 11, 4, 7, 0], "percent_imaginary": 0.3}, "mean_frequency_cm-1": null, "zero_point_energy_meV_per_atom": null, "vibrational_entropy_J_per_K_mol_atoms": null, "isochoric_heat_capacity_J_per_K_mol_atoms": null}, "structure": {"cell": {"a": 7.917, "b": 5.048, "c": 7.249, "beta": 88.93}, "sites": [["Ag", "2a", 0, 0, 0], ["Al", "2c", 0, 0, 0.5], ["S", "4i", 0.3564, 0, 0.29], ["O", "4i", 0.2275, 0, 0.4394], ["O", "4i", 0.2888, 0, 0.1065], ["O", "8j", 0.0347, 0.2613, 0.6851]], "relaxed_in": "r²SCAN", "starting_structure": "a calculated one, made by putting other elements into a structure from the Materials Project or the Crystallography Open Database and relaxing it with the learned potential PET-OMat"}, "ground_state": {"method": "r²SCAN", "program": "our DFT code", "energy_above_hull_meV_per_atom": 5, "magnetic_order": "none"}, "notes_on_the_results": {"notes": ["There are imaginary modes at 3 of the 6 wavevectors that were calculated. The lowest calculated mode is 42i cm⁻¹ at the zone-boundary point q = (1, 0, 0). It has 98% of its kinetic energy on O. O moves furthest. So the crystal would distort at 0 K, unless zero-point motion prevents it. Heat can make such a structure stable, which harmonic phonons can't show.", "The sums over the modes don't count as values, since they need every mode to be real. With every imaginary mode, which is 0.3% of all, taken as a real one of the same size, the sums over the zone give a mean frequency of 512 cm⁻¹, a zero-point energy of 95.3 meV per atom, and at 298 K an entropy of 18.0 and a heat capacity of 15.8 J/(K·mol of atoms). The lowest gap in the spectrum runs from 338 to 346 cm⁻¹."]}, "run_times": {"this_property": ["Our DFT code, r²SCAN single point, 27 runs (12 atoms, 128 k-points): 12 to 22 s each on 4 vCPUs (AMD EPYC), summing to 8.2 min.", "Our DFT code, r²SCAN single point, 74 runs (24 atoms, 64 k-points): 6 to 18 s each on 16 vCPUs, summing to 14 min.", "Our DFT code, r²SCAN DFPT permittivity and Born charges with their ground state (12 atoms, 60 k-points, further k-points of its own for the field's response): 10 s on 16 vCPUs (AMD EPYC).", "phonopy, phonon spectrum and thermal properties from given force constants (12 atoms): 4 s on 4 vCPUs (AMD EPYC).", "phonopy, phonon density of states from given force constants (12 atoms): 2 s on 4 vCPUs (AMD EPYC).", "phonopy, phonon dispersion from given force constants (12 atoms): 2 s on 4 vCPUs (AMD EPYC).", "Together these used 4.4 vCPU-hours."]}}